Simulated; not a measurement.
{"series": "Permittivity and gap: perovskite ATiO₃ with 1 Al for Ti and 1 F for O in 8 formula units, in the lowest arrangement found, stress-free", "what_changes": "A", "about": "These values are gathered from the members' own records, and the series may have further members that aren't given here. A pair of members is compared in the methods that have both. The methods disagree on it if two put it in opposite orders, each by more than any stated margin, and it's otherwise too close to tell if one is within that margin. Signs are counted likewise. A percentage is null where the mean size is within the margin. Agreement between methods doesn't show that they're right.", "quantities": [{"quantity": "1000 over the mean static permittivity", "methods_and_checks": [{"for": ["Ba"], "about": "DFT in VASP at 0 K, in small ordered cells, from structures that the learned potential PET-MAD proposed. Each functional has its own relaxations. A ferroelectric cell's permittivity is that of one frozen domain. So a dopant or strain that makes it more polar can lower it here, and yet raise it at room temperature, by bringing the Curie point nearer. No such permittivity has a check against measurements. Of the checks against measurements that bear on such cells, r²SCAN+rVV10 passed 2 and missed 3, as the members' records say. It missed the check of changes with doping and alloying. A doped cell is one arrangement in one shape of cell, either of which can decide the sign of a change."}, {"for": ["Ca"], "about": "DFT in VASP at 0 K, in small ordered cells, from structures that the learned potential PET-MAD proposed. Each functional has its own relaxations. A ferroelectric cell's permittivity is that of one frozen domain. So a dopant or strain that makes it more polar can lower it here, and yet raise it at room temperature, by bringing the Curie point nearer. No such permittivity has a check against measurements. Of the checks against measurements that bear on such cells, r²SCAN+rVV10 passed 2 and missed 3, as the members' records say. It missed the check of changes with doping and alloying. A doped cell is one arrangement in one shape of cell, either of which can decide the sign of a change. Undoped CaTiO₃'s permittivity in r²SCAN+rVV10 is about 290 to 590 along its axes, against a measured 170 at room temperature (quoted by Železný and others)."}, {"for": ["Sr"], "about": "DFT in VASP at 0 K, in small ordered cells, from structures that the learned potential PET-MAD proposed. Each functional has its own relaxations. A ferroelectric cell's permittivity is that of one frozen domain. So a dopant or strain that makes it more polar can lower it here, and yet raise it at room temperature, by bringing the Curie point nearer. No such permittivity has a check against measurements. Of the checks against measurements that bear on such cells, r²SCAN+rVV10 passed 2 and missed 3, as the members' records say. It missed the check of changes with doping and alloying. A doped cell is one arrangement in one shape of cell, either of which can decide the sign of a change. Undoped SrTiO₃ is slightly ferroelectric here in r²SCAN+rVV10 and PBEsol, but not in the LDA, so a change that undoes this can raise its permittivity. The real crystal isn't polar even when cold, because of its ions' quantum motion, which is left out here."}], "members": [{"member": "Ba", "note": "By formal charges, its ions' shifts give a polarisation in µC/cm² of 19 in r²SCAN+rVV10, 18.5 in PBEsol and 14.4 in the LDA. Its own record lists a doubt.", "r²SCAN+rVV10": 9.4, "PBEsol": 8.3, "LDA": 1.4}, {"member": "Ca", "note": "By formal charges, its ions' shifts give a polarisation in µC/cm² of 5.4 in r²SCAN+rVV10, 7 in PBEsol and 4 in the LDA. Its own record lists a doubt.", "r²SCAN+rVV10": 6.4, "PBEsol": 6.4, "LDA": 9.4}, {"member": "Sr", "note": "By formal charges, its ions' shifts give a polarisation in µC/cm² of 8.4 in r²SCAN+rVV10, 11 in PBEsol and 7 in the LDA. Its own record lists a doubt.", "r²SCAN+rVV10": 5.2, "PBEsol": 4.9, "LDA": 6.6}], "agreement": {"margin": 0.3, "all methods": {"on_each_member's_sign": {"agree": 3, "disagree": 0}, "on_each_pair's_order": {"agree": 1, "disagree": 2}}, "PBEsol against r²SCAN+rVV10": {"on_each_member's_sign": {"agree": 3, "disagree": 0}, "on_each_pair's_order": {"agree": 3, "disagree": 0}, "mean_difference": -0.467, "mean_absolute_difference_as_percent_of_the_mean_size": 6.7, "mean_absolute_difference_in_changes_between_members_as_percent_of_their_mean_size": 26.2}, "LDA against r²SCAN+rVV10": {"on_each_member's_sign": {"agree": 3, "disagree": 0}, "on_each_pair's_order": {"agree": 1, "disagree": 2}, "mean_difference": -1.2, "mean_absolute_difference_as_percent_of_the_mean_size": 59.0, "mean_absolute_difference_in_changes_between_members_as_percent_of_their_mean_size": 261.9}}}, {"quantity": "the permittivity between fields of ±1 MV/cm along the most polarisable axis", "methods_and_checks": ["DFT in VASP at 0 K, in small ordered cells, from structures that the learned potential PET-MAD proposed. Each functional has its own relaxations. Of the checks against measurements that bear on such cells, r²SCAN+rVV10 passed none and missed 1, as the members' records say. A doped cell is one arrangement in one shape of cell, either of which can decide the sign of a change."], "members": [{"member": "Ba", "note": "The field switches it in every functional. Its own record lists a doubt.", "r²SCAN+rVV10": 171.0, "PBEsol": 169.0, "LDA": 147.0}, {"member": "Ca", "note": "The field switches it in PBEsol. Its own record lists a doubt.", "r²SCAN+rVV10": 139.0, "PBEsol": 157.0, "LDA": 109.0}, {"member": "Sr", "note": "Its own record lists a doubt.", "r²SCAN+rVV10": 131.0, "PBEsol": 142.0, "LDA": 114.0}], "agreement": {"margin": 4.4, "all methods": {"on_each_member's_sign": {"agree": 3, "disagree": 0}, "on_each_pair's_order": {"agree": 2, "disagree": 1}}, "PBEsol against r²SCAN+rVV10": {"on_each_member's_sign": {"agree": 3, "disagree": 0}, "on_each_pair's_order": {"agree": 3, "disagree": 0}, "mean_difference": 9.0, "mean_absolute_difference_as_percent_of_the_mean_size": 7.0, "mean_absolute_difference_in_changes_between_members_as_percent_of_their_mean_size": 50.0}, "LDA against r²SCAN+rVV10": {"on_each_member's_sign": {"agree": 3, "disagree": 0}, "on_each_pair's_order": {"agree": 2, "disagree": 1}, "mean_difference": -23.7, "mean_absolute_difference_as_percent_of_the_mean_size": 16.1, "mean_absolute_difference_in_changes_between_members_as_percent_of_their_mean_size": 32.5}}}, {"quantity": "the gap, in eV", "methods_and_checks": ["DFT in VASP at 0 K, in small ordered cells, from structures that the learned potential PET-MAD proposed. Each functional has its own relaxations, but for the hybrids and any G₀W₀, which are on the r²SCAN+rVV10 structures. Of the checks against measurements that bear on such cells, HSE06 passed 1 and missed none, as the members' records say. A doped cell is one arrangement in one shape of cell, either of which can decide the sign of a change."], "members": [{"member": "Ba", "note": "Its own record lists a doubt.", "r²SCAN+rVV10": 2.23, "PBEsol": 1.86, "LDA": 1.7, "HSE06": 3.36, "dielectric-dependent hybrid": 3.43}, {"member": "Ca", "note": "Its own record lists a doubt.", "r²SCAN+rVV10": 2.68, "PBEsol": 2.35, "LDA": 2.36, "HSE06": 3.85, "dielectric-dependent hybrid": 3.9}, {"member": "Sr", "note": "Its own record lists a doubt.", "r²SCAN+rVV10": 2.18, "PBEsol": 1.83, "LDA": 1.83, "HSE06": 3.31, "dielectric-dependent hybrid": 3.37}], "agreement": {"margin": 0.02, "all methods": {"on_each_member's_sign": {"agree": 3, "disagree": 0}, "on_each_pair's_order": {"agree": 2, "disagree": 1}}, "PBEsol against r²SCAN+rVV10": {"on_each_member's_sign": {"agree": 3, "disagree": 0}, "on_each_pair's_order": {"agree": 3, "disagree": 0}, "mean_difference": -0.35, "mean_absolute_difference_as_percent_of_the_mean_size": 14.8, "mean_absolute_difference_in_changes_between_members_as_percent_of_their_mean_size": 8.0}, "LDA against r²SCAN+rVV10": {"on_each_member's_sign": {"agree": 3, "disagree": 0}, "on_each_pair's_order": {"agree": 2, "disagree": 1}, "mean_difference": -0.4, "mean_absolute_difference_as_percent_of_the_mean_size": 16.9, "mean_absolute_difference_in_changes_between_members_as_percent_of_their_mean_size": 42.0}, "HSE06 against r²SCAN+rVV10": {"on_each_member's_sign": {"agree": 3, "disagree": 0}, "on_each_pair's_order": {"agree": 3, "disagree": 0}, "mean_difference": 1.14, "mean_absolute_difference_as_percent_of_the_mean_size": 48.4, "mean_absolute_difference_in_changes_between_members_as_percent_of_their_mean_size": 8.0}, "dielectric-dependent hybrid against r²SCAN+rVV10": {"on_each_member's_sign": {"agree": 3, "disagree": 0}, "on_each_pair's_order": {"agree": 3, "disagree": 0}, "mean_difference": 1.2, "mean_absolute_difference_as_percent_of_the_mean_size": 50.9, "mean_absolute_difference_in_changes_between_members_as_percent_of_their_mean_size": 6.0}}}]}